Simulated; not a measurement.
{"title": "On fluorinated monoclinic HfO₂(-111), with 18.3 F per nm², one Hf atom takes 2 py", "sort": "ligand addition", "process": "A model of a step in thermal atomic layer etching. Materials and reagents are varied systematically, so this pair needn't be a known or workable etch.", "surface": "fluorinated monoclinic HfO₂(-111), with 18.3 F per nm². The reacting atom is one of the top Hf atoms, chosen for its bonds to F. As prepared it has 5 F and 3 O as neighbours, of which 1 F is terminal. But the starting surface here is a rebuilt form that a search found, 1.19 eV below the prepared one in r²SCAN+rVV10, in which the Hf atom has already come out onto the surface, 6.3 Å from its site, and has 6 F as neighbours. An O and an F have also traded sites 8 Å from that atom, which gives 0.2 eV of that gain.", "notation": "Each energy is that of its equation's right side less the left, so it's negative where energy is released. What isn't in square brackets is a gas. py is pyridine.", "series": [{"series": "On fluorides and fluorinated surfaces, a metal atom takes 2 py", "what_changes": "the surface", "here": "fluorinated monoclinic HfO₂(-111), with 18.3 F per nm²"}, {"series": "On surfaces of HfO₂ that end in a halide, a metal atom takes 2 py", "what_changes": "the face or the site", "here": "fluorinated monoclinic HfO₂(-111), with 18.3 F per nm²"}, {"series": "On fluorinated monoclinic HfO₂(-111), with 18.3 F per nm², one Hf atom takes 2 of a neutral base", "what_changes": "the ligand", "here": "py"}, {"series": "On fluorinated monoclinic HfO₂(-111), with 18.3 F per nm², one Hf atom takes one py after another", "what_changes": "their number", "here": 2}], "method": {"slab": "The slab was cut from the bulk crystal, with 3 trilayers, of which the lowest is held. Some of the top layer's O were each exchanged for two F, at places that were sought with the learned potential PET-MAD and ranked in r²SCAN+rVV10. That layer is an oxyfluoride, with about a quarter of the F below the surface. Its back has the same ending, which is held too. For this record DFT relaxed all but the 48 held atoms of the slab's 132 (Hf₃₆O₄₈F₄₈), in a periodic cell of 11.87 by 12.09 Å at 114° (1.31 nm²) that is 30 Å high.", "dft": "Plane-wave PAW DFT in our DFT code, with a cutoff of 570 eV (around which the plane waves fade out), the Γ point alone, Gaussian smearing of 0.02 eV and a dipole correction. Each gas is one molecule in a box, at the same cutoff. Structures were converged on r²SCAN+rVV10's own forces, to 0.03 eV/Å unless a doubt says otherwise, by our optimiser, in which a learned potential only chooses the next point. Each energy is then a single point with a search for lower electronic states, magnetic ones included. The values in HSE06-D3(BJ), rev-vdW-DF2, RPBE and ωB97M-V are such single points on r²SCAN+rVV10's structures, and not those methods' own minima or saddles. RPBE has no dispersion term, so can put a state that dispersion binds, as it does a large adsorbed molecule, far too high.", "search": "Each changed surface was searched with the potential PET-MAD-S 1.6, learned from r²SCAN without spin, with D3(BJ) added, in 432 to 816 relaxations from random starts, short hot dynamics, ligands placed anew and hops of anions. Only forms in which every ligand is whole and bonded to the reacting atom, and no other metal atom has moved by over 1.6 Å, were counted. Those counts include a deeper search, from new starts and with more moves of anions, for the starting surface, the surface with 1 py on its Hf atom, the surface with 2 py on its Hf atom and the surface without its Hf atom and 4 F. The prepared surface stays the start unless DFT puts another form over 0.1 eV lower. A further search began from a form of the state before that DFT had relaxed. More starts were then made from these states' forms and their relatives' (with other ligands, or more or fewer, on this slab or a like one), and most were first relaxed and ranked with a second learned potential. Such a start led DFT to the given form of [the starting surface], [the surface with 1 py on its Hf atom], [the surface with 2 py on its Hf atom] and [the surface without its Hf atom and 4 F]. This record's counts and times leave out that ranking, and the starts that weren't kept. Molecules' shapes and spins were searched with the learned potential OrbMol-v2. DFT relaxed the lowest one or few of each, and its own lowest is given. A lower form may exist."}, "known_errors": ["This sort of step hasn't been checked against measurements on surfaces.", "A search with twice the effort and another seed led DFT to a form of one of the changed surfaces over 0.1 eV lower in 11 of 46 repeated cases (by up to 1.33 eV). Those repeats were made without any deeper search. On halides, slabs with 1.5 to 2.1 times the atoms changed 12 cases' energies by 0.076 eV on average (2.1% of their mean size), and by at most 0.22. VASP, on the same structures and where it found the same total moments, changed 26 cases' energies by 0.035 eV on average (1.3% of their mean size), and by at most 0.18. A finer k-mesh changed 24 cases' energies by 0.007 eV on average (0.2% of their mean size), and by at most 0.08.", "With two or more ligands on the atom, one search alone can miss a far lower form. ", "Molecules and crystals passed our check of the changes between like cases, against measured or tabulated enthalpies, which include the vibrations that these energies lack. r²SCAN+rVV10's mean errors, with their shares of the enthalpies' mean size, were 0.17 eV (5%) for 19 sublimations of halides, 0.10 eV (9%) for 13 gaseous dimers and adducts, 0.31 eV (33%) for 9 gas reactions that each exchange two to four F for Cl (half of it from InF₃ alone) and 0.33 eV (35%) for 4 reactions that form gaseous acetylacetonates. In the first two groups its values mostly lie above the enthalpies. On r²SCAN+rVV10's structures the four shares were 4, 8, 50 and 52% in HSE06-D3(BJ); 11, 10, 39 and 46% in rev-vdW-DF2; 43, 42, 41 and 53% in RPBE; 4, 5, 35 and 24% in ωB97M-V.", "Energies are electronic ones, extrapolated to no smearing, with no zero-point, thermal or entropy terms and no spin–orbit coupling. They hold for this slab and coverage, and the slab's size wasn't varied for this case.", "These are differences between minima. No barrier was calculated, nor any decomposition of the ligands, and each gas is the one written molecule, though some would condense or form larger ones."], "doubts": ["Some of these results are doubtful; see the notes after them."], "values": [{"quantity": "energy to take up the last ligand", "definition": "[the surface with 1 py on its Hf atom] + pyridine → [the surface with 2 py on its Hf atom]", "eV": {"r²SCAN+rVV10": -1.5, "HSE06-D3(BJ)": -1.52, "rev-vdW-DF2": -1.27, "RPBE": -0.27, "ωB97M-V": -1.43}, "agreement": "The 4 methods with dispersion agree on the sign, and span 0.25 eV, or 17% of r²SCAN+rVV10's value. RPBE, without dispersion, has the same sign as r²SCAN+rVV10."}, {"quantity": "energy for the atom to leave with its ligands", "definition": "[the surface with 2 py on its Hf atom] → [the surface without its Hf atom and 4 F] + HfF₄(py)₂", "eV": {"r²SCAN+rVV10": 4.1, "HSE06-D3(BJ)": 4.0, "rev-vdW-DF2": 3.17, "RPBE": 0.25, "ωB97M-V": 4.18}, "agreement": "The 4 methods with dispersion agree on the sign, and span 1.01 eV, or 25% of r²SCAN+rVV10's value. RPBE, without dispersion, has the same sign as r²SCAN+rVV10."}, {"quantity": "energy for the atom to leave as its plain halide", "definition": "[the starting surface] → [the surface without its Hf atom and 4 F] + HfF₄", "eV": {"r²SCAN+rVV10": 2.78, "HSE06-D3(BJ)": 2.59, "rev-vdW-DF2": 2.19, "RPBE": 1.03, "ωB97M-V": 2.87}, "agreement": "The 4 methods with dispersion agree on the sign, and span 0.68 eV, or 24% of r²SCAN+rVV10's value. RPBE, without dispersion, has the same sign as r²SCAN+rVV10."}, {"quantity": "energy of the whole removal from this site", "definition": "[the starting surface] + 2 pyridine → [the surface without its Hf atom and 4 F] + HfF₄(py)₂", "eV": {"r²SCAN+rVV10": 0.5, "HSE06-D3(BJ)": 0.47, "rev-vdW-DF2": 0.18, "RPBE": -0.15, "ωB97M-V": 0.58}, "agreement": "The 4 methods with dispersion agree on the sign, and span 0.40 eV, or 80% of r²SCAN+rVV10's value. RPBE, without dispersion, has the opposite sign to r²SCAN+rVV10."}], "notes": ["With 1 py, 1 of the surface's own O has changed site. That state's energy includes this, on which the methods can differ much.", "With 1 py, the Hf atom has moved 6.7 Å from its place in the rebuilt surface.", "With 2 py, 1 of the surface's own O has changed site. That state's energy includes this, on which the methods can differ much."], "states": {"about": "All of these are r²SCAN+rVV10's, unless a key names another method. An atom's number is its place in the cell, and a bonded neighbour is any atom within about 1.3 times the sum of the covalent radii. A slab's gap and edges are those of the whole thin slab at its k-points, surface states and underside included, so they aren't the material's own. Where a molecule has no bound empty level, its LUMO is a state of its box. The dipole is the whole cell's, and is positive where its positive end is on top. Numbers differ from state to state. Positions are those of the reacting atom, its ligands and their bonded neighbours, or of the atoms around a vacancy, with the vacuum along +z.", "each": [{"state": "the starting surface", "formula": "Hf₃₆O₄₈F₄₈", "other_starts_relaxed_by_dft_lie_higher_by_eV": [0.22, 0.35, 0.62, 0.67, 0.68, 0.76, 0.77, 0.9, 1.19], "bonded_neighbours_Å": {"Hf112": "F127 1.88, F131 1.89, F95 1.89, F125 2.19, F130 2.20, F128 2.22"}, "bonds_that_tie_it_to_the_surface_Å": {"Hf112": [2.19, 2.2, 2.22]}, "bader_charges_e": {"Hf112": 2.85}, "gap_eV": {"r²SCAN+rVV10": 5.09, "HSE06-D3(BJ)": 6.27}, "band_edges_from_the_vacuum_eV": {"r²SCAN+rVV10": {"highest_filled": -9.91, "lowest_empty": -4.83}, "HSE06-D3(BJ)": {"highest_filled": -10.78, "lowest_empty": -4.51}}, "dipole_e_Å": -0.24, "positions_Å": "F95 0.26 -3.77 18.75; Hf112 -0.50 -2.18 18.07; F125 -1.22 -0.74 16.59; F127 -1.98 -1.86 19.19; F128 0.85 -2.43 16.33; F130 -1.84 -3.41 16.84; F131 0.70 -0.86 18.68"}, {"state": "the surface with 1 py on its Hf atom", "formula": "Hf₃₆C₅H₅NO₄₈F₄₈", "other_starts_relaxed_by_dft_lie_higher_by_eV": [0.44, 0.68, 0.99, 1.25, 1.27, 1.91, 1.91, 1.91, 1.95], "bonded_neighbours_Å": {"Hf112": "F100 1.89, F129 1.89, F132 2.06, F124 2.14, F127 2.15, N133 2.24"}, "bonds_that_tie_it_to_the_surface_Å": {"Hf112": [2.06, 2.14, 2.15]}, "ligands'_bonds_to_metal_atoms_Å": ["py: N133–Hf112 2.24"], "rise_from_its_starting_place_Å": -0.09, "bader_charges_e": {"Hf112": 2.85, "N133": -1.39, "sum over the ligands": 0.19}, "gap_eV": {"r²SCAN+rVV10": 4.32, "HSE06-D3(BJ)": 5.06}, "dipole_e_Å": 0.6}, {"state": "the surface with 2 py on its Hf atom", "formula": "Hf₃₆C₁₀H₁₀N₂O₄₈F₄₈", "other_starts_relaxed_by_dft_lie_higher_by_eV": [0.14, 0.45, 0.53, 0.53, 0.53, 2.1, 2.16, 2.17, 2.17], "bonded_neighbours_Å": {"Hf112": "F127 1.90, F131 1.91, F128 2.13, F125 2.19, F130 2.20, N133 2.31, N144 2.31"}, "bonds_that_tie_it_to_the_surface_Å": {"Hf112": [2.13, 2.19, 2.2]}, "ligands'_bonds_to_metal_atoms_Å": ["py: N133–Hf112 2.31", "py: N144–Hf112 2.31"], "rise_from_its_starting_place_Å": -0.06, "bader_charges_e": {"Hf112": 2.82, "N133": -1.36, "N144": -1.36, "sum over the ligands": 0.33}, "gap_eV": {"r²SCAN+rVV10": 4.18, "HSE06-D3(BJ)": 4.91}, "band_edges_from_the_vacuum_eV": {"r²SCAN+rVV10": {"highest_filled": -7.37, "lowest_empty": -3.18}, "HSE06-D3(BJ)": {"highest_filled": -7.79, "lowest_empty": -2.88}}, "dipole_e_Å": 0.99, "positions_Å": "Hf112 -0.18 -1.96 18.01; F125 -1.06 -0.66 16.48; F127 -1.57 -1.80 19.30; F128 0.92 -2.50 16.27; F130 -1.64 -3.12 16.84; F131 1.54 -2.10 18.84; N133 -0.07 -4.18 18.64; C134 1.04 -4.88 18.35; C135 1.05 -6.26 18.32; C136 -0.12 -6.95 18.62; C137 -1.25 -6.23 18.98; C138 -1.19 -4.85 18.97; H139 1.92 -4.30 18.12; H140 1.95 -6.78 18.02; H141 -0.15 -8.03 18.54; H142 -2.18 -6.72 19.21; H143 -2.06 -4.24 19.19; N144 0.31 0.23 18.57; C145 -0.68 1.11 18.77; C146 -0.44 2.46 18.93; C147 0.86 2.93 18.84; C148 1.89 2.02 18.64; C149 1.58 0.68 18.53; H150 -1.68 0.71 18.81; H151 -1.27 3.13 19.11; H152 1.07 4.00 18.89; H153 2.92 2.33 18.53; H154 2.35 -0.06 18.38"}, {"state": "pyridine", "formula": "C₅H₅N", "bader_charges_e": {"N1": -1.24}}, {"state": "the surface without its Hf atom and 4 F", "formula": "Hf₃₅O₄₈F₄₄", "other_starts_relaxed_by_dft_lie_higher_by_eV": [0.29, 0.32, 0.35, 0.35, 0.69, 0.93, 1.0, 1.0, 1.02, 1.18], "bonded_neighbours_Å": {"F124": "Hf105 1.89", "F126": "Hf111 1.89", "F121": "Hf103 1.89", "Hf105": "F124 1.89, F100 2.22, O93 2.11, O110 2.14, O88 2.18, O86 2.21, O80 2.23", "F123": "Hf106 1.90", "Hf112": "F127 1.87, F116 2.10, F99 2.22, F113 2.43, O85 2.05, O110 2.12, O88 2.14", "Hf106": "F123 1.90, F119 2.18, O89 2.10, O108 2.12, O85 2.14, O91 2.23, O79 2.27"}, "gap_eV": {"r²SCAN+rVV10": 5.04, "HSE06-D3(BJ)": 6.23}, "dipole_e_Å": -0.01, "positions_Å": "Hf105 -3.50 9.35 14.50; Hf106 2.61 13.06 14.53; Hf112 -0.61 10.79 15.18; F121 -6.46 10.78 16.63; F123 2.82 12.85 16.41; F124 -3.72 9.42 16.38; F126 -7.11 7.24 16.94"}, {"state": "HfF₄(py)₂", "formula": "HfC₁₀H₁₀N₂F₄", "other_starts_relaxed_by_dft_lie_higher_by_eV": [0.0], "bonded_neighbours_Å": {"Hf1": "F4 1.91, F5 1.92, F3 1.96, F2 1.96, N6 2.41, N17 2.41"}, "bader_charges_e": {"Hf1": 2.8, "F2": -0.76, "F3": -0.76, "F4": -0.73, "F5": -0.73, "N6": -1.34, "N17": -1.34}, "homo_lumo_gap_eV": {"r²SCAN+rVV10": 4.81, "HSE06-D3(BJ)": 5.58}, "positions_Å": "Hf1 7.30 8.53 9.79; F2 8.08 9.11 11.49; F3 7.31 8.40 7.84; F4 7.07 6.67 10.18; F5 5.55 9.26 10.04; N6 9.63 8.04 9.39; C7 10.57 8.30 10.31; C8 11.90 7.96 10.12; C9 12.27 7.33 8.94; C10 11.30 7.06 7.99; C11 9.99 7.43 8.25; H12 10.22 8.78 11.21; H13 12.63 8.19 10.89; H14 13.31 7.05 8.77; H15 11.54 6.56 7.06; H16 9.19 7.25 7.54; N17 8.01 10.76 9.21; C18 8.14 11.15 7.93; C19 8.47 12.45 7.58; C20 8.67 13.39 8.58; C21 8.53 12.99 9.91; C22 8.20 11.67 10.18; H23 7.96 10.38 7.20; H24 8.56 12.71 6.54; H25 8.92 14.41 8.34; H26 8.67 13.69 10.72; H27 8.09 11.31 11.19"}, {"state": "HfF₄", "formula": "HfF₄", "bonded_neighbours_Å": {"Hf1": "F5 1.89, F2 1.89, F4 1.89, F3 1.89"}, "bader_charges_e": {"Hf1": 2.78, "F5": -0.69}}]}, "notes_on_the_results": {"doubts": ["In the surface with 1 py on its Hf atom, 5 atoms that lay over 6 Å from the site have moved by over 0.9 Å, so its energy includes a wider rearrangement, and may depend on the cell.", "In the surface with 2 py on its Hf atom the ligands come within 2.3 Å of their periodic images, so its energy is that of a crowded layer.", "In the surface with 2 py on its Hf atom, 4 atoms that lay over 6 Å from the site have moved by over 0.9 Å, so its energy includes a wider rearrangement, and may depend on the cell."]}, "run_times": ["r²SCAN+rVV10 relaxation in our DFT code, with the learned potential PET-MAD choosing the steps, 46 runs (127 to 154 atoms): 49 to 499 s each on 16 vCPUs (AMD EPYC, AMD EPYC 9755, Intel Xeon).", "r²SCAN+rVV10 single point in our DFT code, with a search for lower electronic states, 46 runs (127 to 154 atoms): 107 to 1,287 s each on 16 vCPUs (AMD EPYC, AMD EPYC 9755, Intel Xeon).", "search for low forms with the learned potential PET-MAD and D3(BJ), 12 runs (127 to 154 atoms): 1,015 to 7,821 s each on 16 vCPUs (AMD EPYC, Intel Xeon).", "search for low forms with the learned potential PET-MAD and D3(BJ), 2 runs (132 atoms): 2,645 to 3,143 s each on 32 vCPUs (AMD EPYC).", "rev-vdW-DF2 single point in our DFT code, with a search for lower electronic states, 5 runs (127 to 154 atoms): 71 to 192 s each on 16 vCPUs (AMD EPYC, AMD EPYC 9755).", "RPBE single point in our DFT code, with a search for lower electronic states, 5 runs (127 to 154 atoms): 51 to 160 s each on 16 vCPUs (AMD EPYC, AMD EPYC 9755).", "HSE06-D3(BJ) single point in our DFT code, with a search for lower electronic states, 5 runs (127 to 154 atoms): 23 to 27 s each on one H100.", "ωB97M-V single point in our DFT code, with a search for lower electronic states, 5 runs (127 to 154 atoms): 56 to 79 s each on one H100.", "search for a molecule's low forms with the learned potential OrbMol-v2, 3 runs (5 to 27 atoms): 16 to 78 s each on 8 vCPUs (Intel Xeon).", "r²SCAN+rVV10 relaxation of a molecule in our DFT code, with the learned potential OrbMol-v2 choosing the steps, 4 runs (5 to 27 atoms): 21 to 208 s each on 16 vCPUs (AMD EPYC).", "r²SCAN+rVV10 single point of a molecule in our DFT code, with a search for lower electronic states, 2 runs (5 to 11 atoms): 57 to 74 s each on 8 vCPUs (AMD EPYC).", "rev-vdW-DF2 single point of a molecule in our DFT code, with a search for lower electronic states, 2 runs (5 to 11 atoms): 22 to 30 s each on 8 vCPUs (AMD EPYC).", "RPBE single point of a molecule in our DFT code, with a search for lower electronic states, 2 runs (5 to 11 atoms): 11 to 16 s each on 8 vCPUs (AMD EPYC).", "HSE06-D3(BJ) single point of a molecule in our DFT code, with a search for lower electronic states (11 atoms): 37 s on 8 vCPUs (AMD EPYC).", "ωB97M-V single point of a molecule in our DFT code, with a search for lower electronic states (11 atoms): 92 s on 8 vCPUs (AMD EPYC).", "r²SCAN+rVV10 single point of a molecule in our DFT code, with a search for lower electronic states, 2 runs (27 atoms): 209 to 241 s each on 16 vCPUs (AMD EPYC 9755).", "rev-vdW-DF2 single point of a molecule in our DFT code, with a search for lower electronic states (27 atoms): 115 s on 16 vCPUs (Intel Xeon).", "RPBE single point of a molecule in our DFT code, with a search for lower electronic states (27 atoms): 23 s on 16 vCPUs (AMD EPYC).", "HSE06-D3(BJ) single point of a molecule in our DFT code, with a search for lower electronic states (27 atoms): 235 s on 16 vCPUs (Intel Xeon).", "ωB97M-V single point of a molecule in our DFT code, with a search for lower electronic states (27 atoms): 260 s on 16 vCPUs (AMD EPYC).", "HSE06-D3(BJ) single point of a molecule in our DFT code, with a search for lower electronic states (5 atoms): 11 s on one H200.", "ωB97M-V single point of a molecule in our DFT code, with a search for lower electronic states (5 atoms): 17 s on one H100."]}